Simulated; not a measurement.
{"material": "amorphous SiO₂/largely crystalline HfO₂ with an oxide layer of 50% La and 50% Zr", "family": "dipole layers between amorphous silica and largely crystalline hafnia", "design": {"dopant": "Zr", "codopant": "La", "share": 50}, "added_cations_1e14_per_cm2": {"La": 3.63, "Zr": 3.63}, "method": "Learned potentials made this structure. NEP89 quenched the two films, and PET-MAD relaxed them, and then, with every mass set to 25 u, melted the middle of the stack at 5000 K, held it at 3200 K for 4.5 ps, cooled it to 1400 K in 9 ps and then to 100 K, and relaxed it. r²SCAN at 500 eV (PAW, Γ point, dipole correction) then relaxed it for up to 12 steps, towards 0.12 eV/Å. Atoms tagged 0 stayed where the potentials put them, and those tagged 2 moved as one body. The undoped stacks' and crystalline oxides' values were calculated beforehand in the DFT code, with the same PAW files. A threshold shift is the vacuum step of a blank, which is the same stack with a layer of HfO₂, less this stack's.", "check_against_measurements": "This method missed its check: for six elements, differences between mean shifts were 0.32 V off, where 0.25 was allowed and predicting no change gives 0.44. That supports a large change's direction, and not its size. The other quantities are unchecked. No measured shift was compared for Zr.", "limits": "There is no silicon channel, gate metal or fixed charge, and the layer was put at the interface by hand. The potentials have no explicit long-range electrostatics. PET-MAD's energies favour large dipoles more than r²SCAN's do, so it probably exaggerates differences between layers. The slab's free faces can set its gap. The melt's height is fixed by an assumed volume for each oxide, which the added thickness mostly repeats.", "note": "This is one small glass. Its step scatters from glass to glass by 0.6 to 1.2 V, depending on the layer, so only the mean of many is a prediction. A state's shares are as the DFT code divides it among the atoms, and another division would give other shares.", "zero_of_the_shifts": "The blank only adds HfO₂ to HfO₂, which should shift nothing, yet its vacuum step lies 0.26 ± 0.05 V from that of the stack with no layer, for an unknown cause. So the zero of these shifts is unsure by about that much, and those from the blank were mostly more negative than the measured ones.", "threshold_shift_of_all_cells_V": {"mean": -0.437, "standard_error": 0.067, "cells": 128, "mean_from_the_stack_with_no_layer": -0.173}, "r2SCAN": {"vacuum_step_hafnia_less_silica_eV": -2.054, "slab_gap_eV": 3.484, "highest_filled_state_shares": {"O": 0.95, "Si": 0.02, "Hf": 0.01, "La": 0.01, "Zr": 0.01}, "lowest_empty_state_shares": {"O": 0.35, "Si": 0.0, "Hf": 0.48, "La": 0.17, "Zr": 0.0}, "threshold_shift_V": 0.689, "largest_force_left_eV_per_angstrom": 0.103, "dopants": {"La": {"effective_coordination_number": 4.89, "oxygen_bond_angstrom": 2.401, "share_of_its_oxygens_on_Si": 0.24, "share_of_its_oxygens_on_Hf": 0.76}, "Zr": {"effective_coordination_number": 5.02, "oxygen_bond_angstrom": 2.064, "share_of_its_oxygens_on_Si": 0.56, "share_of_its_oxygens_on_Hf": 0.5}}, "Si_O_Si_bridges": 40, "oxygens_on_one_Si": 16, "O_O_bonds": 0}, "structure_from_the_learned_potentials": {"cell_angstrom": [10.5, 10.5, 29.0], "elements": "O O O O O Si Si O Si Si Si Si O O O O O O Si O O O Si O Si Si O Si Si O O O O O O Si O O O O Si O O O O Si Si Si O O O Si Si Si O O O O O O O Si O O O Si O O Si Si O O Hf O O O Hf Hf O O O O Hf O O Hf O O Hf O Hf O O O Hf O O O O O Hf Hf O O O O O O O Hf O O O O O O O Hf Hf Hf Hf O O O O O Hf O O Hf Hf O O Hf Hf O O Hf Hf O Hf Hf O O O O O O La Zr O Zr O Zr O O O O Zr O O O La O La La", "tags": "0001110111010010110000111011001110100011000101001010110000100111100011111221121121211121112222111222211222222112111211222111222222121121121112211111111111111111111111", "positions_angstrom": [[0.65, 7.372, 8.503], [7.923, 1.244, 8.732], [8.606, 9.774, 5.719], [10.058, 1.394, 20.204], [3.313, 9.78, 10.225], [8.089, 6.414, 9.79], [7.054, 9.508, 6.162], [1.718, 9.553, 15.932], [8.109, 2.829, 9.104], [8.823, 0.101, 14.884], [3.577, 5.791, 7.094], [6.055, 7.859, 12.609], [9.646, 9.429, 8.027], [1.666, 3.479, 5.167], [8.881, 7.841, 9.981], [0.365, 2.667, 7.265], [1.416, 4.27, 10.267], [6.819, 5.819, 10.717], [6.63, 6.561, 6.897], [2.725, 1.775, 6.788], [2.504, 6.864, 6.495], [7.392, 6.573, 8.342], [9.503, 4.389, 13.61], [1.151, 1.6, 14.141], [5.863, 4.434, 10.793], [6.426, 0.661, 8.469], [5.643, 0.342, 9.826], [10.294, 4.216, 10.593], [10.016, 9.482, 6.458], [9.395, 3.806, 5.394], [9.489, 2.927, 9.986], [9.354, 5.403, 9.994], [5.361, 8.522, 11.289], [0.58, 0.2, 6.276], [4.26, 4.669, 10.406], [1.262, 1.297, 7.278], [8.175, 3.65, 7.707], [7.003, 2.709, 5.468], [6.756, 3.391, 9.882], [4.799, 0.487, 12.258], [0.353, 3.848, 6.118], [1.536, 0.612, 8.707], [5.041, 6.431, 7.186], [10.439, 3.842, 14.897], [3.737, 4.37, 6.348], [1.77, 7.013, 12.5], [5.783, 1.675, 5.777], [3.136, 2.977, 5.783], [10.308, 4.221, 12.223], [4.432, 2.27, 5.05], [5.375, 8.687, 13.872], [7.929, 3.869, 6.121], [2.746, 5.27, 10.103], [1.825, 10.465, 10.196], [6.676, 9.743, 7.734], [6.801, 7.912, 5.992], [5.627, 1.62, 7.412], [6.175, 0.134, 5.335], [2.335, 8.447, 13.046], [0.434, 5.36, 6.735], [0.163, 8.031, 6.042], [10.194, 8.493, 9.244], [0.618, 9.336, 10.288], [7.501, 0.104, 13.989], [0.15, 7.305, 12.406], [0.928, 6.899, 6.948], [2.892, 5.455, 8.525], [7.207, 5.324, 6.01], [4.767, 10.027, 10.936], [0.226, 2.261, 15.274], [9.228, 1.648, 15.144], [2.424, 6.548, 11.049], [2.85, 2.334, 17.42], [1.506, 0.163, 21.937], [10.25, 8.268, 23.947], [3.638, 7.579, 16.454], [8.823, 5.849, 16.339], [3.253, 1.579, 22.421], [3.502, 0.531, 14.433], [1.653, 3.336, 18.701], [6.754, 0.209, 23.892], [7.821, 7.514, 15.511], [10.251, 6.828, 22.424], [6.082, 7.228, 17.402], [0.141, 6.748, 16.619], [10.124, 2.667, 18.621], [5.002, 7.942, 22.134], [5.738, 2.353, 14.868], [2.893, 9.167, 17.49], [8.444, 1.582, 18.216], [5.002, 9.416, 23.522], [8.513, 5.414, 21.938], [3.252, 0.21, 23.893], [8.499, 7.94, 22.136], [0.059, 7.665, 18.492], [1.32, 9.127, 18.584], [0.675, 2.026, 16.832], [6.748, 8.268, 23.95], [5.002, 2.694, 22.13], [6.754, 5.458, 23.893], [5.003, 4.165, 23.521], [1.451, 4.991, 19.894], [8.528, 6.817, 18.13], [10.255, 5.459, 23.897], [3.253, 5.46, 23.895], [3.253, 8.27, 23.948], [8.514, 0.162, 21.938], [1.505, 5.412, 21.938], [10.255, 0.208, 23.895], [8.37, 5.423, 19.719], [2.822, 3.326, 15.8], [8.503, 2.691, 22.135], [1.824, 6.394, 18.618], [5.905, 9.689, 16.193], [10.058, 4.122, 20.036], [1.502, 7.941, 22.137], [4.708, 5.382, 15.3], [4.939, 3.366, 20.052], [3.251, 6.83, 22.422], [6.75, 6.829, 22.424], [1.503, 9.415, 23.523], [6.901, 6.746, 20.342], [6.497, 1.512, 20.3], [4.658, 3.024, 18.088], [5.007, 0.166, 21.937], [10.254, 3.018, 23.945], [8.503, 9.414, 23.523], [6.751, 3.02, 23.946], [1.505, 2.691, 22.133], [1.505, 4.164, 23.522], [7.468, 8.785, 17.379], [3.255, 3.019, 23.947], [4.008, 8.812, 19.372], [4.834, 0.094, 19.705], [6.752, 1.581, 22.422], [10.236, 6.628, 20.236], [6.573, 9.876, 18.919], [8.506, 4.164, 23.522], [5.561, 0.196, 14.485], [3.722, 0.483, 17.852], [8.351, 0.301, 19.761], [10.254, 1.578, 22.421], [5.004, 5.415, 21.936], [3.673, 1.702, 20.277], [8.026, 3.84, 13.439], [7.655, 8.104, 12.452], [8.691, 9.918, 16.32], [6.65, 4.271, 19.417], [3.23, 2.233, 12.839], [9.171, 7.838, 13.588], [8.964, 4.244, 17.774], [5.442, 7.24, 15.456], [9.993, 9.709, 14.074], [6.137, 4.266, 14.106], [1.863, 0.953, 11.494], [5.938, 6.388, 13.32], [5.538, 3.739, 12.234], [2.082, 5.843, 13.567], [1.754, 10.038, 14.107], [9.361, 5.897, 14.235], [7.22, 4.707, 15.832], [9.056, 9.177, 18.876], [6.861, 2.864, 17.124], [3.513, 4.756, 20.039], [4.922, 6.686, 19.211], [2.291, 5.618, 15.77]]}, "structure_after_r2SCAN": {"cell_angstrom": [10.5, 10.5, 29.0], "elements": "O O O O O Si Si O Si Si Si Si O O O O O O Si O O O Si O Si Si O Si Si O O O O O O Si O O O O Si O O O O Si Si Si O O O Si Si Si O O O O O O O Si O O O Si O O Si Si O O Hf O O O Hf Hf O O O O Hf O O Hf O O Hf O Hf O O O Hf O O O O O Hf Hf O O O O O O O Hf O O O O O O O Hf Hf Hf Hf O O O O O Hf O O Hf Hf O O Hf Hf O O Hf Hf O Hf Hf O O O O O O La Zr O Zr O Zr O O O O Zr O O O La O La La", "tags": "0001110111010010110000111011001110100011000101001010110000100111100011111221121121211121112222111222211222222112111211222111222222121121121112211111111111111111111111", "positions_angstrom": [[0.65, 7.372, 8.503], [7.923, 1.244, 8.732], [8.606, 9.774, 5.719], [10.107, 1.468, 19.927], [3.306, 9.777, 10.138], [8.109, 6.387, 9.769], [7.054, 9.508, 6.162], [1.703, 9.472, 15.598], [8.124, 2.815, 9.088], [8.804, 0.113, 14.638], [3.577, 5.791, 7.094], [6.015, 7.814, 12.445], [9.646, 9.429, 8.027], [1.666, 3.479, 5.167], [8.896, 7.813, 9.971], [0.365, 2.667, 7.265], [1.453, 4.212, 10.22], [6.841, 5.768, 10.686], [6.63, 6.561, 6.897], [2.725, 1.775, 6.788], [2.504, 6.864, 6.495], [7.392, 6.573, 8.342], [9.463, 4.386, 13.456], [1.084, 1.656, 13.932], [5.873, 4.395, 10.741], [6.426, 0.661, 8.469], [5.633, 0.37, 9.816], [10.328, 4.183, 10.523], [10.016, 9.482, 6.458], [9.395, 3.806, 5.394], [9.518, 2.896, 9.944], [9.381, 5.377, 9.951], [5.328, 8.484, 11.136], [0.58, 0.2, 6.276], [4.283, 4.642, 10.35], [1.262, 1.297, 7.278], [8.175, 3.65, 7.707], [7.003, 2.709, 5.468], [6.768, 3.35, 9.862], [4.784, 0.426, 12.213], [0.353, 3.848, 6.118], [1.536, 0.612, 8.707], [5.041, 6.431, 7.186], [10.345, 3.864, 14.801], [3.737, 4.37, 6.348], [1.79, 7.048, 12.395], [5.783, 1.675, 5.777], [3.136, 2.977, 5.783], [10.373, 4.182, 12.15], [4.432, 2.27, 5.05], [5.376, 8.671, 13.702], [7.929, 3.869, 6.121], [2.768, 5.226, 10.077], [1.817, 10.441, 10.182], [6.676, 9.743, 7.734], [6.801, 7.912, 5.992], [5.627, 1.62, 7.412], [6.175, 0.134, 5.335], [2.393, 8.5, 12.812], [0.434, 5.36, 6.735], [0.163, 8.031, 6.042], [10.191, 8.485, 9.233], [0.608, 9.329, 10.278], [7.466, 0.106, 13.776], [0.177, 7.329, 12.294], [0.928, 6.899, 6.948], [2.892, 5.455, 8.525], [7.207, 5.324, 6.01], [4.744, 10.006, 10.864], [0.17, 2.27, 15.082], [9.176, 1.657, 14.961], [2.447, 6.514, 10.987], [2.873, 2.388, 17.02], [1.531, 0.25, 21.626], [10.276, 8.355, 23.636], [3.69, 7.597, 16.288], [8.859, 5.866, 16.11], [3.279, 1.667, 22.109], [3.456, 0.594, 14.36], [1.692, 3.566, 18.227], [6.78, 0.297, 23.581], [7.821, 7.507, 15.274], [10.277, 6.915, 22.112], [6.156, 7.205, 17.193], [0.167, 6.798, 16.358], [10.195, 2.747, 18.372], [5.027, 8.03, 21.822], [5.729, 2.34, 14.745], [2.884, 9.249, 17.178], [8.543, 1.634, 17.93], [5.028, 9.503, 23.211], [8.539, 5.501, 21.627], [3.278, 0.297, 23.582], [8.525, 8.027, 21.825], [0.084, 7.775, 18.197], [1.313, 9.265, 18.278], [0.71, 1.992, 16.599], [6.774, 8.356, 23.639], [5.028, 2.781, 21.819], [6.779, 5.546, 23.581], [5.028, 4.252, 23.21], [1.479, 5.111, 19.571], [8.577, 6.884, 17.87], [10.281, 5.546, 23.586], [3.278, 5.548, 23.584], [3.279, 8.357, 23.637], [8.539, 0.25, 21.627], [1.53, 5.5, 21.627], [10.28, 0.295, 23.584], [8.404, 5.493, 19.438], [2.844, 3.319, 15.368], [8.528, 2.778, 21.824], [1.885, 6.562, 18.346], [5.898, 9.656, 15.988], [10.134, 4.186, 19.797], [1.527, 8.028, 21.826], [4.766, 5.362, 15.224], [4.937, 3.467, 19.755], [3.276, 6.918, 22.111], [6.776, 6.917, 22.112], [1.528, 9.502, 23.212], [6.942, 6.837, 20.045], [6.512, 1.63, 19.977], [4.626, 3.104, 17.803], [5.033, 0.254, 21.626], [10.28, 3.106, 23.634], [8.528, 9.501, 23.211], [6.776, 3.107, 23.635], [1.531, 2.778, 21.822], [1.53, 4.252, 23.211], [7.474, 8.812, 17.149], [3.28, 3.106, 23.636], [4.006, 8.928, 19.087], [4.834, 0.195, 19.382], [6.777, 1.668, 22.111], [10.279, 6.708, 19.933], [6.6, 9.976, 18.648], [8.532, 4.252, 23.211], [5.524, 0.192, 14.272], [3.725, 0.562, 17.537], [8.385, 0.376, 19.47], [10.28, 1.665, 22.11], [5.029, 5.503, 21.625], [3.674, 1.797, 19.986], [7.996, 3.843, 13.212], [7.616, 8.035, 12.29], [8.715, 9.882, 16.059], [6.657, 4.362, 19.14], [3.2, 2.348, 12.856], [9.15, 7.862, 13.412], [9.004, 4.307, 17.581], [5.468, 7.243, 15.268], [9.978, 9.769, 13.806], [6.124, 4.245, 13.987], [1.873, 0.844, 11.544], [5.844, 6.354, 13.16], [5.493, 3.669, 12.156], [2.108, 5.93, 13.512], [1.716, 10.092, 13.789], [9.334, 5.907, 14.021], [7.301, 4.671, 15.627], [9.069, 9.242, 18.628], [6.887, 2.888, 16.958], [3.514, 4.866, 19.756], [4.917, 6.8, 18.956], [2.32, 5.672, 15.687]]}, "run_times": ["melt and quench of 2 cells with the learned potential PET-MAD, 64 runs (166 atoms): 2,901 to 5,282 s each on 4 vCPUs (AMD EPYC, Intel Xeon).", "r²SCAN relaxation, 128 runs (166 atoms): 140 to 1,942 s each on 16 vCPUs (AMD EPYC, Intel Xeon).", "HSE06 single point, 4 runs (166 atoms): 425 to 568 s each on 16 vCPUs (AMD EPYC)."]}